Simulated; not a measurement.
{"formula": "CoB", "space_group": "Pnma", "property": "relaxed structure and ground state", "method": {"name": "r²SCAN", "program": "VASP 6.6.1", "in_general": "The crystal is relaxed with density functional theory in VASP, a plane-wave PAW code, using r²SCAN, a meta-GGA functional, with spin. DFT starts from a learned potential's guess (PET-MAD or PET-OMat) where that lies near the starting structure, and from the starting structure too where the guess goes far. A few collinear magnetic orders are tried wherever a moment survives, and the relaxation keeps the starting symmetry unless such an order lowers it. All this is at 0 K, for perfectly ordered crystals, without zero-point energy, spin–orbit coupling, a Hubbard U or long-range dispersion forces. VASP gives the energies, forces and stresses, and our own optimiser moves the atoms and the cell, with the stress corrected for the finite cutoff.", "caveats": ["r²SCAN puts the magnetic metals Cr, Fe and Co too low in energy beside many of their compounds, so one that has been made can seem unstable, most of all where that element is among its competing phases. In our tests, the formation energies of CoSb, Co₂P, Zr₂Co, HfCo₂, FeGe, FeSi and Cr₃Si lay about 0.1 to 0.2 eV per atom above measured ones, but those of Pt's alloys with Cr or Fe (CrPt₃, FePt, FePt₃ and Fe₃Pt) lay about as far below."]}, "notes": ["r²SCAN puts the magnetic metals Cr, Fe and Co too low in energy beside many of their compounds, so one that has been made can seem unstable, most of all where that element is among its competing phases. In our tests, the formation energies of CoSb, Co₂P, Zr₂Co, HfCo₂, FeGe, FeSi and Cr₃Si lay about 0.1 to 0.2 eV per atom above measured ones, but those of Pt's alloys with Cr or Fe (CrPt₃, FePt, FePt₃ and Fe₃Pt) lay about as far below."], "structure": {"cell": {"a": 5.115, "b": 3.044, "c": 3.882}, "sites": [["Co", "4c", 0.1769, 0.25, 0.1278], ["B", "4c", 0.0322, 0.25, 0.6253]], "relaxed_in": "r²SCAN", "starting_structure": "a measured one from the Crystallography Open Database", "before_relaxation": {"space_group": "Pnma", "cell": {"a": 5.243, "b": 3.037, "c": 3.948}, "sites": [["Co", "4c", 0.18, 0.25, 0.125], ["B", "4c", 0.037, 0.25, 0.64]]}}, "values": {"volume_Å3_per_atom": 7.56, "density_g_per_cm3": 7.66, "formation_energy_eV_per_atom": -0.285, "cohesive_energy_eV_per_atom": 5.72, "band_gap_eV": 0.0, "magnetic_order": "none"}, "measured": ["Measured at an unlisted temperature: a = 5.243 Å, b = 3.037 Å and c = 3.948 Å (Wyckoff, Crystal Structures, volume 1, 1963; COD 9008945). The relaxed volume is 3.9% smaller. In the measured cell, the relaxed fractional coordinates put every atom within 0.07 Å of its measured place."], "notes_on_the_results": {"notes": ["Relaxed CoB: space group Pnma, 8 atoms in the primitive cell, 7.56 Å³ per atom, 7.66 g/cm³", "Neighbours: Co has 7 B (2 at 2.07, 3 at 2.09 and 2 at 2.13 Å) and 8 Co (2 at 2.56, 4 at 2.58 and 2 at 2.73 Å). B has 2 B at 1.84 Å (112° apart) and 7 Co (2 at 2.07, 3 at 2.09 and 2 at 2.13 Å).", "Formation energy: −0.285 eV per atom, from ferromagnetic fcc Co (space group Fm-3m, lower in r²SCAN than its usual form) and α-rhombohedral B (space group R-3m).", "Cohesive energy: 5.72 eV per atom, from free atoms. The elements' own are Co 4.70, B 6.16. These all leave out spin–orbit coupling, which usually lowers a free atom's energy more than a bound one's, and so would probably lower the crystal's cohesive energy by up to about 0.05 eV per atom.", "Magnetism: no moments. No lower state came from starting with parallel or opposed spins.", "Band gap (r²SCAN): none, as the valence and conduction bands overlap, by at least 0.12 eV. The density of states at the Fermi level, averaged over about 0.1 eV, is 0.11 per eV per atom."]}, "run_times": {"this_calculation": ["VASP, r²SCAN single point, 9 runs (8 atoms): from 1.8 min (378 k-points, light settings) to 5.0 min (378 k-points, spin-polarised, light settings) on 4 vCPUs (AMD EPYC), summing to 31 min.", "VASP, r²SCAN single point, 2 runs (16 atoms, 192 k-points, spin-polarised, light settings): 6.1 to 6.8 min each on 16 vCPUs.", "The learned potential PET-OMat, finite-difference Hessian to precondition DFT's relaxation (8 atoms): 8 s on 4 vCPUs (Intel Xeon).", "VASP, r²SCAN relaxation (8 atoms, 320 k-points, 6 steps): 5.1 min on 16 vCPUs (AMD EPYC).", "VASP, r²SCAN single point with band energies (8 atoms, 756 k-points, bands at 1,314 k-points): 6.1 min on 16 vCPUs (AMD EPYC).", "Together these used 8.5 vCPU-hours."]}}